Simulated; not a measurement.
{"formula": "Li3Er2ScSe6", "space_group": "C2/m", "property": "relaxed structure and formation energy", "method": {"name": "r²SCAN", "program": "our DFT code", "known_error": "On compounds of trivalent lanthanides with 4f in the core in our tests, it missed measured volumes by 1.5% and five formation enthalpies by 0.1 eV per atom on average. Its competing phases and elements may have used any of our builds. Put on one zero, their energies agreed within 0.13 meV per atom in nine of ten, but about one magnetic run in fifty ended in another state."}, "notes": ["A learned potential took the relaxation's first steps, and DFT finished it. No distortion of lower symmetry was looked for, except any that an order of spins or orbitals brings, so the crystal may be unstable against one.", "The hull is built from a list of measured and predicted phases of these elements, in the same method. Most of those were relaxed by a learned potential and then loosely by DFT, which in a few left the potential's cell as it was.", "A label such as Li1 counts that element's sites, in the structure's order.", "The formation energy is relative to bcc Li, hcp Er (taken without spin, though weak 5d moments would lower that metal by about 20 meV per atom in r²SCAN with 4f frozen), hcp Sc (ferromagnetic in r²SCAN, unlike the real metal; the moments lower that metal by about 40 meV per Sc atom) and trigonal Se.", "Our list of phases has no other structure of this formula, so none was compared.", "Er is calculated as trivalent, with its 4f electrons held in the core, so their moment and levels are left out. Its PAW file is pslibrary's, regenerated with an added f projector that was set by agreement with VASP.", "Holding 4f in the core leaves false steps in formation energy from one lanthanide to the next. The energy above the hull mostly cancels these steps. A frozen 4f shell overstates the lanthanides' contraction. In our r²SCAN tests against measured cells, insulators' volumes were typically 2% too large with Pr or Nd and 1 to 2% too small with Dy to Tm, against 0.5% too large with Y, La or Lu.", "The gap in r²SCAN is typically 20 to 30% too narrow, by our tests."], "structure": {"cell": {"a": 6.872, "b": 11.905, "c": 6.844, "beta": 109.53}, "sites": [["Li", "2a", 0, 0, 0], ["Li", "4g", 0, 0.3358, 0], ["Er", "4h", 0, 0.1669, 0.5], ["Sc", "2d", 0, 0.5, 0.5], ["Se", "4i", 0.258, 0, 0.7454], ["Se", "8j", 0.2442, 0.3381, 0.7472]], "relaxed_in": "r²SCAN", "before_relaxation": {"source": "a calculated one from the Alexandria database", "space_group": "C2/m", "cell": {"a": 6.897, "b": 11.947, "c": 6.861, "beta": 109.59}, "sites": [["Li", "2a", 0, 0, 0], ["Li", "4g", 0, 0.3339, 0], ["Er", "4h", 0, 0.1667, 0.5], ["Sc", "2d", 0, 0.5, 0.5], ["Se", "4i", 0.2594, 0, 0.7473], ["Se", "8j", 0.2447, 0.3383, 0.749]]}}, "values": {"formation_energy_eV_per_atom": -1.914, "energy_above_hull_meV_per_atom": 4, "band_gap_eV": 1.83, "gap_is_direct": false, "least_direct_gap_eV": 2.36, "density_g_per_cm3": 5.5, "volume_Å3_per_atom": 21.98, "magnetic_order_without_4f_moments": "none", "dimensions_of_bonding": 3, "is_polar": false, "nearest_neighbours_Å": {"Sc–Se": 2.73, "Li–Se": 2.77, "Er–Se": 2.81}, "neighbours": {"Li1": "6 Se (4 at 2.79 and 2 at 2.87 Å) [LiSe₆ octahedron]", "Li2": "6 Se (2 at 2.77, 2 at 2.78 and 2 at 2.89 Å) [LiSe₆ octahedron]", "Er": "6 Se (2 at 2.81 and 4 at 2.82 Å) [ErSe₆ octahedron]", "Sc": "6 Se (2 at 2.73 and 4 at 2.74 Å) [ScSe₆ octahedron]", "Se1": "1 Sc at 2.73 Å, 3 Li (2 at 2.77 and 1 at 2.87 Å) and 2 Er at 2.81 Å", "Se2": "1 Sc at 2.74 Å, 3 Li (1 at 2.78, 1 at 2.79 and 1 at 2.89 Å) and 2 Er at 2.82 Å"}, "shortest_distances_of_other_pairs_Å": {"Li–Li": 3.91, "Li–Sc": 3.94, "Li–Er": 3.96, "Er–Er": 3.97, "Er–Sc": 3.97}, "lowest_mixture_of_other_formulas": [{"formula": "LiErSe2", "space_group": "R-3m", "share_of_atoms": 0.667, "formation_energy_eV_per_atom": -1.961, "structure_is_from": "the Materials Project"}, {"formula": "LiScSe2", "space_group": "R-3m", "share_of_atoms": 0.333, "formation_energy_eV_per_atom": -1.831, "structure_is_by_analogy": true}], "energy_above_that_mixture_meV_per_atom": 4}, "notes_on_the_results": {"notes": ["Through its 6 Se, each Li shares edges with 6 Li, 4 Er and 2 Sc, and corners with 4 Er and 2 Sc. Through its 6 Se, Er shares edges with 6 Li, 3 Er and 3 Sc, and corners with 6 Li. Through its 6 Se, Sc shares edges with 6 Li and 6 Er, and corners with 6 Li.", "No moments survive from a start with parallel spins.", "The band gap is indirect, from a point near k = (0, 0.22, 0) to the zone-boundary point k = (0, 1, 0). The least direct gap lies at a point near k = (0, 0.76, 0). Here k is in the reciprocal axes of the conventional cell."]}, "run_times": {"relaxation_and_ground_state": ["The learned potential PET-OMat, first guess at the structure, which DFT may not use (12 atoms): 9 s on 4 vCPUs (Intel Xeon).", "Our DFT code, r²SCAN single point, 2 runs (12 atoms): 19 s (36 k-points, spin-polarised) and 33 s (160 k-points) on 4 vCPUs (Intel Xeon).", "Our DFT code, r²SCAN relaxation (12 atoms, 36 k-points, 5 steps): 19 s on 4 vCPUs (Intel Xeon).", "Our DFT code, r²SCAN single point with band energies (12 atoms, 36 k-points, bands at 68 k-points): 19 s on 16 vCPUs (Intel Xeon).", "Our DFT code, r²SCAN single point with band energies (12 atoms, 36 k-points, bands at 33 k-points): 35 s on 4 vCPUs (Intel Xeon).", "Together these used 13 vCPU-minutes."]}}